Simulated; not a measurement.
{"material": "Ag on 4H-SiC(000-1)", "family": "contacts to silicon carbide", "design": {"semiconductor": "4H-SiC", "face": "(000-1)", "contact": "Ag"}, "name": "Ag on 4H-SiC(000-1)", "semiconductor": "4H-SiC", "semiconductor_face": "(000-1)", "contact": "Ag", "contact_structure": "fcc", "contact_space_group": "Fm-3m", "spin": "none, so any magnetic order is left out", "terminating_element": null, "segregated_element": null, "method": "Periodic cells of alternating semiconductor and contact, each with two interfaces and its own orientation of the contact, which takes the strain. The learned potential PET-MAD chose each cell's endings and arrangement. Our DFT code then relaxed all but the semiconductor's middle in r²SCAN (PAW, 480 eV). A barrier joins r²SCAN's Fermi level to the bulk's HSE06 band edges through the electrostatic potential in that middle, with spin–orbit coupling in the valence edge. It is the named face's, and the interface energy is the mean of that face's and the opposite one's. The interface energy is against the bulk semiconductor and the strained contact, whose strain energy is the learned potential's, at the chemical potentials given, which are in the middle of any range that is left free, and against the pure element for any added atoms. That with no reservoir has each cell at the potentials that favour it least, of those that the two crystals allow. A relaxation has settled once its forces are under 0.12 eV/Å and the next step promises under 0.03 eV, or once they are under 0.35 eV/Å and two steps have gained under 0.03 eV.", "check_against_measurements": {"summary": "This method failed its comparison with measurements on such contacts. Against 8 published barriers of cleanly laid or reacted contacts on bare 6H-SiC, it was 0.39 eV off (root mean square), and 0.18 eV too high on average. Seven more, on oxygen-covered 3C-SiC, were 0.71 eV too low. Over all 15, the difference between two contacts was 0.51 eV off, which is worse than the 0.41 eV of predicting none, and had the right sign in only 12 of 23 pairs that differ by 0.2 eV or more. Most compounds, and interface energies, are unchecked. The calculated gaps are 0.11 to 0.14 eV under the measured ones in Hara's thesis (Kyoto University). So these values are this method's, and aren't known to be a real contact's.", "properties": {}}, "notes": ["on this polar face the barrier is rough, as the potential's slope in the semiconductor's middle is followed in a straight line to the face", "every interface is clean and at 0 K; the search lets the outer 3 to 4 Å of each crystal mix, which for a reactive metal can take up most or all of the contact, as that may be only 11 Å thick", "the search is short and can miss the lowest arrangement, and the barriers have no image lowering or band bending", "the k-mesh is shifted to leave out the zone's centre, so states at a band's very edge aren't sampled; a negative barrier means that the Fermi level lies in the band, and its size is rough", "VASP supplied the band edges' small steps from the k-mesh to the true extrema, and the spin–orbit shift", "the search could add or remove outer atoms, so the element that meets the contact needn't be the one that usually ends this face"], "electron_barrier_eV": 1.16, "hole_barrier_eV": 1.97, "hse06_band_gap_eV": 3.14, "interface_energy_J_per_m2": 2.12, "interface_energy_with_no_reservoir_J_per_m2": 2.44, "values_are": "means over the cells", "cells_without_a_result": 0, "barrier_standard_error_eV": 0.32, "barrier_standard_error_is": "from these cells' scatter", "chemical_potentials_against_the_elements_eV": {"Si": -0.36, "C": -0.36, "Ag": 0.0}, "cells": [{"contact_face": "(111)", "contact_strains_percent": [5.9, 5.9], "area_angstrom2": 24.6, "formula": "C24Ag18Si27", "electron_barrier_eV": 0.85, "hole_barrier_eV": 2.29, "interface_energy_J_per_m2": 2.12, "rough_electron_barrier_at_the_opposite_face_eV": 2.0, "k_mesh": [6, 6, 1], "largest_force_eV_per_angstrom": 0.069, "relaxation_settled": true, "thickest_mixed_layer_angstrom": 0.0, "contact_atoms": 18, "contact_atoms_over_3.6_angstrom_from_the_semiconductors": 12, "structure_from_the_learned_potential": {"lattice_angstrom": [[4.614, 2.664, 0.0], [-4.614, 2.664, 0.0], [0.012, 1.747, 35.907]], "species": ["Ag", "Ag", "Ag", "Ag", "Ag", "Ag", "Si", "Si", "Si", "C", "C", "C", "Si", "Si", "Si", "C", "C", "C", "Si", "Si", "Si", "C", "C", "C", "Si", "Si", "Si", "C", "C", "C", "Si", "Si", "Si", "C", "C", "C", "Si", "Si", "Si", "C", "C", "C", "Si", "Si", "Si", "C", "C", "C", "Si", "Si", "Si", "C", "C", "C", "Si", "Si", "Si", "Ag", "Ag", "Ag", "Ag", "Ag", "Ag", "Ag", "Ag", "Ag", "Ag", "Ag", "Ag"], "cartesian_positions_angstrom": [[-0.009, 3.564, -15.214], [3.068, 3.567, -15.214], [-3.082, 3.564, -15.214], [-1.545, 2.676, -12.924], [-0.007, 5.34, -12.925], [1.531, 2.676, -12.925], [-4.612, 2.669, -10.399], [-1.536, 2.669, -10.399], [1.54, 2.668, -10.399], [-3.075, 3.555, -9.762], [0.002, 3.555, -9.762], [3.077, 3.556, -9.762], [0.0, 3.554, -7.874], [-3.074, 3.554, -7.874], [3.077, 3.555, -7.874], [0.001, 1.779, -7.252], [1.538, 4.442, -7.252], [-1.538, 4.443, -7.252], [0.0, 1.778, -5.355], [1.538, 4.442, -5.355], [-1.538, 4.442, -5.354], [1.538, 0.89, -4.722], [-1.538, 0.89, -4.722], [-0.0, 3.553, -4.722], [1.538, 0.888, -2.832], [-1.538, 0.888, -2.832], [0.0, 3.552, -2.832], [-1.538, 2.664, -2.209], [0.0, 0.0, -2.209], [1.538, 2.664, -2.209], [-1.538, 2.664, -0.315], [0.0, 0.0, -0.315], [1.538, 2.664, -0.315], [1.538, 0.888, 0.315], [-1.538, 0.888, 0.315], [0.0, 3.552, 0.315], [1.538, 0.888, 2.203], [-1.538, 0.888, 2.203], [0.0, 3.552, 2.203], [0.0, 1.776, 2.826], [1.538, 4.44, 2.826], [-1.538, 4.44, 2.826], [-0.0, 1.776, 4.715], [1.538, 4.439, 4.715], [-1.538, 4.439, 4.719], [1.535, 0.886, 5.356], [-1.538, 0.89, 5.356], [0.003, 3.55, 5.356], [-1.539, 0.89, 7.239], [0.003, 3.547, 7.239], [1.533, 0.884, 7.239], [1.535, 2.662, 7.86], [-1.539, 2.659, 7.861], [0.001, -0.001, 7.861], [-1.538, 3.04, 9.716], [1.868, 2.473, 9.716], [-0.325, 5.133, 9.716], [-3.322, 3.402, 11.553], [-1.534, 1.17, 11.553], [0.253, 3.402, 11.555], [-0.046, 5.287, 13.866], [1.587, 2.624, 13.868], [-1.537, 2.708, 13.868], [1.541, 4.426, 16.126], [-1.535, 4.427, 16.157], [0.002, 1.762, 16.126], [-3.078, 3.534, 18.416], [3.08, 3.544, 18.417], [0.01, 3.534, 18.416]]}, "structure_relaxed_in_r2scan": {"lattice_angstrom": [[4.614, 2.664, 0.0], [-4.614, 2.664, 0.0], [0.012, 1.743, 35.766]], "species": ["Ag", "Ag", "Ag", "Ag", "Ag", "Ag", "Si", "Si", "Si", "C", "C", "C", "Si", "Si", "Si", "C", "C", "C", "Si", "Si", "Si", "C", "C", "C", "Si", "Si", "Si", "C", "C", "C", "Si", "Si", "Si", "C", "C", "C", "Si", "Si", "Si", "C", "C", "C", "Si", "Si", "Si", "C", "C", "C", "Si", "Si", "Si", "C", "C", "C", "Si", "Si", "Si", "Ag", "Ag", "Ag", "Ag", "Ag", "Ag", "Ag", "Ag", "Ag", "Ag", "Ag", "Ag"], "cartesian_positions_angstrom": [[-0.006, 3.573, -15.174], [3.067, 3.576, -15.178], [-3.088, 3.573, -15.174], [-1.547, 2.681, -12.904], [-0.013, 5.356, -12.898], [1.532, 2.692, -12.898], [-4.614, 2.666, -10.401], [-1.537, 2.664, -10.411], [1.54, 2.666, -10.401], [-3.074, 3.553, -9.768], [0.0, 3.553, -9.768], [3.077, 3.554, -9.763], [0.0, 3.552, -7.88], [-3.075, 3.551, -7.88], [3.076, 3.551, -7.878], [0.001, 1.776, -7.245], [1.538, 4.439, -7.245], [-1.538, 4.439, -7.245], [0.0, 1.775, -5.356], [1.538, 4.439, -5.356], [-1.538, 4.439, -5.356], [1.538, 0.887, -4.716], [-1.538, 0.887, -4.716], [0.0, 3.551, -4.716], [1.538, 0.888, -2.832], [-1.538, 0.888, -2.832], [0.0, 3.552, -2.832], [-1.538, 2.664, -2.209], [0.0, 0.0, -2.209], [1.538, 2.664, -2.209], [-1.538, 2.664, -0.315], [0.0, 0.0, -0.315], [1.538, 2.664, -0.315], [1.538, 0.888, 0.315], [-1.538, 0.888, 0.315], [0.0, 3.552, 0.315], [1.538, 0.888, 2.203], [-1.538, 0.888, 2.203], [0.0, 3.552, 2.203], [0.0, 1.776, 2.826], [1.538, 4.44, 2.826], [-1.538, 4.44, 2.826], [0.0, 1.774, 4.718], [1.539, 4.437, 4.718], [-1.538, 4.437, 4.721], [1.535, 0.883, 5.356], [-1.537, 0.888, 5.355], [0.003, 3.548, 5.356], [-1.538, 0.891, 7.243], [0.004, 3.548, 7.244], [1.534, 0.884, 7.244], [1.539, 2.663, 7.867], [-1.537, 2.662, 7.867], [-0.0, -0.001, 7.867], [-1.537, 3.037, 9.727], [1.877, 2.471, 9.725], [-0.338, 5.134, 9.725], [-3.321, 3.404, 11.559], [-1.537, 1.161, 11.571], [0.247, 3.404, 11.559], [-0.049, 5.297, 13.862], [1.59, 2.633, 13.863], [-1.536, 2.73, 13.867], [1.543, 4.434, 16.104], [-1.535, 4.437, 16.137], [-0.0, 1.77, 16.104], [-3.077, 3.543, 18.361], [3.079, 3.548, 18.366], [0.008, 3.543, 18.361]]}}, {"contact_face": "(111)", "contact_strains_percent": [5.9, 5.9], "area_angstrom2": 57.4, "formula": "C56Ag42Si62", "electron_barrier_eV": 1.48, "hole_barrier_eV": 1.66, "interface_energy_J_per_m2": 2.12, "rough_electron_barrier_at_the_opposite_face_eV": 1.69, "k_mesh": [4, 4, 1], "largest_force_eV_per_angstrom": 0.058, "relaxation_settled": true, "thickest_mixed_layer_angstrom": 0.0, "contact_atoms": 42, "contact_atoms_over_3.6_angstrom_from_the_semiconductors": 28, "structure_from_the_learned_potential": {"lattice_angstrom": [[6.152, 5.327, 0.0], [-7.689, 2.664, 0.0], [0.454, 1.644, 35.763]], "species": ["Ag", "Ag", "Ag", "Ag", "Ag", "Ag", "Ag", "Ag", "Ag", "Ag", "Ag", "Ag", "Ag", "Ag", "Si", "Si", "Si", "Si", "Si", "Si", "Si", "C", "C", "C", "C", "C", "C", "C", "Si", "Si", "Si", "Si", "Si", "Si", "Si", "C", "C", "C", "C", "C", "C", "C", "Si", "Si", "Si", "Si", "Si", "Si", "Si", "C", "C", "C", "C", "C", "C", "C", "Si", "Si", "Si", "Si", "Si", "Si", "Si", "C", "C", "C", "C", "C", "C", "C", "Si", "Si", "Si", "Si", "Si", "Si", "Si", "C", "C", "C", "C", "C", "C", "C", "Si", "Si", "Si", "Si", "Si", "Si", "Si", "C", "C", "C", "C", "C", "C", "C", "Si", "Si", "Si", "Si", "Si", "Si", "Si", "C", "C", "C", "C", "C", "C", "C", "Si", "Si", "Si", "Si", "Si", "Si", "Si", "C", "C", "C", "C", "C", "C", "C", "Si", "Si", "Si", "Si", "Si", "Si", "Ag", "Ag", "Ag", "Ag", "Ag", "Ag", "Ag", "Ag", "Ag", "Ag", "Ag", "Ag", "Ag", "Ag", "Ag", "Ag", "Ag", "Ag", "Ag", "Ag", "Ag", "Ag", "Ag", "Ag", "Ag", "Ag", "Ag", "Ag"], "cartesian_positions_angstrom": [[-1.368, 1.11, -15.162], [-3.748, 3.08, -15.094], [-0.859, 4.164, -15.104], [1.904, 5.372, -15.076], [-0.49, 7.184, -15.085], [-3.282, 6.085, -15.044], [1.504, 2.254, -15.019], [-1.949, 2.727, -12.866], [3.668, 5.114, -12.846], [0.329, 0.824, -12.819], [-4.882, 1.77, -12.799], [-4.408, 4.74, -12.733], [0.886, 3.936, -12.738], [-1.547, 5.707, -12.722], [0.006, 5.317, -10.436], [1.555, 2.671, -10.424], [-3.093, 5.324, -10.425], [0.002, 0.032, -10.407], [-4.614, 2.677, -10.403], [3.093, 5.327, -10.389], [-1.548, 2.658, -10.387], [-1.538, 6.226, -9.805], [1.54, 6.212, -9.781], [-0.002, 3.546, -9.776], [-6.144, 3.565, -9.76], [-3.078, 3.556, -9.758], [3.08, 3.556, -9.751], [-1.535, 0.893, -9.737], [-1.537, 6.218, -7.888], [1.537, 6.218, -7.879], [0.005, 3.553, -7.876], [-6.15, 3.558, -7.871], [3.078, 3.552, -7.867], [-3.076, 3.555, -7.87], [-1.537, 0.89, -7.86], [-0.002, 7.105, -7.263], [-1.535, 4.444, -7.262], [4.618, 4.438, -7.253], [1.539, 4.443, -7.255], [-3.079, 1.778, -7.253], [0.002, 1.78, -7.25], [-4.613, 4.442, -7.247], [0.0, 1.78, -5.352], [1.537, 4.442, -5.354], [-4.613, 4.441, -5.351], [4.616, 4.44, -5.354], [-3.077, 1.778, -5.353], [-1.537, 4.443, -5.357], [-0.001, 7.104, -5.357], [-6.152, 3.552, -4.724], [3.076, 3.554, -4.724], [-3.074, 3.554, -4.724], [-1.537, 6.216, -4.724], [-1.538, 0.889, -4.724], [-0.0, 3.555, -4.724], [1.536, 6.217, -4.724], [-6.152, 3.552, -2.832], [3.076, 3.552, -2.832], [-3.076, 3.552, -2.832], [-1.538, 6.215, -2.832], [-1.538, 0.888, -2.832], [0.0, 3.552, -2.832], [1.538, 6.215, -2.832], [-4.614, 2.664, -2.209], [-3.076, 5.327, -2.209], [-1.538, 2.664, -2.209], [0.0, 5.327, -2.209], [0.0, 0.0, -2.209], [1.538, 2.664, -2.209], [3.076, 5.327, -2.209], [-4.614, 2.664, -0.315], [-3.076, 5.327, -0.315], [-1.538, 2.664, -0.315], [0.0, 5.327, -0.315], [0.0, 0.0, -0.315], [1.538, 2.664, -0.315], [3.076, 5.327, -0.315], [-6.152, 3.552, 0.315], [3.076, 3.552, 0.315], [-3.076, 3.552, 0.315], [-1.538, 6.215, 0.315], [-1.538, 0.888, 0.315], [0.0, 3.552, 0.315], [1.538, 6.215, 0.315], [-6.152, 3.552, 2.203], [3.076, 3.552, 2.203], [-3.076, 3.552, 2.203], [-1.538, 6.215, 2.203], [-1.538, 0.888, 2.203], [0.0, 3.552, 2.203], [1.538, 6.215, 2.203], [0.0, 1.776, 2.826], [1.538, 4.44, 2.826], [-4.614, 4.44, 2.826], [4.614, 4.44, 2.826], [-3.076, 1.776, 2.826], [-1.538, 4.44, 2.826], [0.0, 7.103, 2.826], [-0.009, 1.774, 4.717], [1.546, 4.442, 4.728], [-4.61, 4.445, 4.717], [4.606, 4.444, 4.728], [-3.077, 1.765, 4.728], [-1.538, 4.438, 4.718], [0.004, 7.095, 4.717], [-6.152, 3.55, 5.323], [3.077, 3.545, 5.37], [-3.076, 3.547, 5.351], [-1.542, 6.215, 5.351], [-1.535, 0.89, 5.372], [0.002, 3.552, 5.35], [1.532, 6.215, 5.37], [-6.153, 3.55, 7.185], [-3.074, 3.542, 7.234], [0.005, 3.556, 7.234], [-1.547, 6.215, 7.234], [1.568, 6.198, 7.289], [3.073, 3.584, 7.288], [-1.567, 0.867, 7.291], [3.074, 5.324, 7.864], [-4.618, 2.672, 7.852], [1.53, 2.654, 7.854], [0.01, -0.005, 7.855], [-0.009, 5.338, 7.867], [-3.084, 5.311, 7.867], [-1.524, 2.663, 7.868], [-4.901, 2.882, 9.706], [-7.35, 2.799, 9.708], [1.501, 2.301, 9.708], [-0.362, 5.247, 9.719], [-1.422, 3.014, 9.721], [-2.829, 5.051, 9.722], [3.077, 5.332, 10.116], [-0.951, 1.278, 11.544], [3.13, 2.855, 11.549], [0.903, 6.52, 11.542], [-3.142, 3.022, 11.591], [0.492, 3.754, 11.592], [-1.959, 6.534, 11.594], [-6.164, 3.54, 13.567], [-0.4, 5.717, 13.881], [-0.992, 2.798, 13.888], [-3.23, 4.769, 13.892], [4.769, 5.094, 13.906], [-3.75, 1.599, 13.908], [2.013, 3.932, 13.918], [3.741, 3.689, 16.186], [-1.536, 4.43, 16.174], [-1.064, 7.485, 16.055], [0.861, 2.465, 16.073], [1.331, 5.546, 16.172], [-4.457, 3.331, 16.065], [-2.023, 1.389, 16.176], [-2.172, 6.103, 18.408], [0.243, 4.137, 18.398], [0.648, 7.23, 18.372], [-5.085, 4.94, 18.412], [3.067, 5.315, 18.48], [-2.704, 3.059, 18.386], [-0.227, 1.099, 18.373]]}, "structure_relaxed_in_r2scan": {"lattice_angstrom": [[6.152, 5.327, 0.0], [-7.689, 2.664, 0.0], [0.454, 1.684, 35.559]], "species": ["Ag", "Ag", "Ag", "Ag", "Ag", "Ag", "Ag", "Ag", "Ag", "Ag", "Ag", "Ag", "Ag", "Ag", "Si", "Si", "Si", "Si", "Si", "Si", "Si", "C", "C", "C", "C", "C", "C", "C", "Si", "Si", "Si", "Si", "Si", "Si", "Si", "C", "C", "C", "C", "C", "C", "C", "Si", "Si", "Si", "Si", "Si", "Si", "Si", "C", "C", "C", "C", "C", "C", "C", "Si", "Si", "Si", "Si", "Si", "Si", "Si", "C", "C", "C", "C", "C", "C", "C", "Si", "Si", "Si", "Si", "Si", "Si", "Si", "C", "C", "C", "C", "C", "C", "C", "Si", "Si", "Si", "Si", "Si", "Si", "Si", "C", "C", "C", "C", "C", "C", "C", "Si", "Si", "Si", "Si", "Si", "Si", "Si", "C", "C", "C", "C", "C", "C", "C", "Si", "Si", "Si", "Si", "Si", "Si", "Si", "C", "C", "C", "C", "C", "C", "C", "Si", "Si", "Si", "Si", "Si", "Si", "Ag", "Ag", "Ag", "Ag", "Ag", "Ag", "Ag", "Ag", "Ag", "Ag", "Ag", "Ag", "Ag", "Ag", "Ag", "Ag", "Ag", "Ag", "Ag", "Ag", "Ag", "Ag", "Ag", "Ag", "Ag", "Ag", "Ag", "Ag"], "cartesian_positions_angstrom": [[-1.366, 1.061, -15.079], [-3.789, 3.056, -15.027], [-0.879, 4.152, -15.015], [1.915, 5.313, -15.0], [-0.484, 7.165, -14.995], [-3.294, 6.036, -14.972], [1.504, 2.229, -14.962], [-2.024, 2.744, -12.833], [3.696, 5.09, -12.8], [0.36, 0.858, -12.766], [-4.84, 1.665, -12.736], [-4.441, 4.716, -12.67], [0.814, 3.916, -12.692], [-1.572, 5.802, -12.671], [0.007, 5.32, -10.432], [1.557, 2.67, -10.43], [-3.092, 5.321, -10.429], [-0.005, 0.019, -10.405], [-4.608, 2.681, -10.406], [3.091, 5.33, -10.392], [-1.538, 2.655, -10.394], [-1.536, 6.224, -9.792], [1.542, 6.217, -9.782], [0.001, 3.547, -9.773], [-6.143, 3.56, -9.767], [-3.071, 3.558, -9.759], [3.078, 3.562, -9.754], [-1.533, 0.894, -9.741], [-1.536, 6.221, -7.884], [1.54, 6.219, -7.879], [0.004, 3.553, -7.877], [-6.147, 3.559, -7.874], [3.078, 3.558, -7.87], [-3.073, 3.558, -7.873], [-1.534, 0.893, -7.864], [0.002, 7.107, -7.256], [-1.534, 4.446, -7.254], [4.618, 4.442, -7.246], [1.538, 4.445, -7.249], [-3.076, 1.78, -7.248], [0.005, 1.78, -7.244], [-4.611, 4.445, -7.244], [0.002, 1.779, -5.352], [1.538, 4.442, -5.354], [-4.613, 4.442, -5.352], [4.616, 4.44, -5.353], [-3.077, 1.778, -5.354], [-1.536, 4.442, -5.356], [0.0, 7.105, -5.356], [-6.151, 3.552, -4.72], [3.076, 3.554, -4.72], [-3.074, 3.554, -4.721], [-1.536, 6.216, -4.72], [-1.538, 0.889, -4.721], [0.001, 3.554, -4.72], [1.538, 6.217, -4.721], [-6.152, 3.552, -2.832], [3.076, 3.552, -2.832], [-3.076, 3.552, -2.832], [-1.538, 6.215, -2.832], [-1.538, 0.888, -2.832], [0.0, 3.552, -2.832], [1.538, 6.215, -2.832], [-4.614, 2.664, -2.209], [-3.076, 5.327, -2.209], [-1.538, 2.664, -2.209], [0.0, 5.327, -2.209], [0.0, 0.0, -2.209], [1.538, 2.664, -2.209], [3.076, 5.327, -2.209], [-4.614, 2.664, -0.315], [-3.076, 5.327, -0.315], [-1.538, 2.664, -0.315], [0.0, 5.327, -0.315], [0.0, 0.0, -0.315], [1.538, 2.664, -0.315], [3.076, 5.327, -0.315], [-6.152, 3.552, 0.315], [3.076, 3.552, 0.315], [-3.076, 3.552, 0.315], [-1.538, 6.215, 0.315], [-1.538, 0.888, 0.315], [0.0, 3.552, 0.315], [1.538, 6.215, 0.315], [-6.152, 3.552, 2.203], [3.076, 3.552, 2.203], [-3.076, 3.552, 2.203], [-1.538, 6.215, 2.203], [-1.538, 0.888, 2.203], [0.0, 3.552, 2.203], [1.538, 6.215, 2.203], [0.0, 1.776, 2.826], [1.538, 4.44, 2.826], [-4.614, 4.44, 2.826], [4.614, 4.44, 2.826], [-3.076, 1.776, 2.826], [-1.538, 4.44, 2.826], [0.0, 7.103, 2.826], [-0.007, 1.777, 4.719], [1.545, 4.444, 4.727], [-4.61, 4.448, 4.713], [4.608, 4.447, 4.728], [-3.074, 1.764, 4.729], [-1.534, 4.442, 4.716], [0.006, 7.097, 4.718], [-6.15, 3.552, 5.323], [3.076, 3.548, 5.365], [-3.071, 3.549, 5.336], [-1.54, 6.218, 5.35], [-1.529, 0.891, 5.379], [0.003, 3.555, 5.356], [1.532, 6.215, 5.373], [-6.145, 3.552, 7.181], [-3.072, 3.548, 7.204], [0.002, 3.553, 7.24], [-1.544, 6.22, 7.23], [1.566, 6.196, 7.293], [3.07, 3.589, 7.276], [-1.564, 0.868, 7.303], [3.075, 5.325, 7.871], [-4.607, 2.673, 7.834], [1.535, 2.653, 7.857], [0.026, -0.003, 7.869], [-0.018, 5.333, 7.883], [-3.086, 5.318, 7.847], [-1.535, 2.668, 7.872], [-4.766, 2.906, 9.689], [-7.302, 2.805, 9.714], [1.558, 2.314, 9.712], [-0.404, 5.217, 9.725], [-1.521, 3.017, 9.724], [-2.942, 5.055, 9.702], [3.037, 5.333, 10.115], [-0.917, 1.281, 11.526], [3.115, 2.86, 11.617], [0.828, 6.601, 11.517], [-3.122, 2.941, 11.702], [0.522, 3.797, 11.584], [-2.007, 6.531, 11.545], [-6.144, 3.566, 13.548], [-0.41, 5.723, 13.844], [-0.998, 2.796, 13.863], [-3.203, 4.784, 13.891], [4.748, 5.09, 13.871], [-3.809, 1.521, 13.927], [1.984, 3.902, 13.943], [3.747, 3.688, 16.146], [-1.528, 4.433, 16.144], [-1.06, 7.471, 16.0], [0.821, 2.442, 16.037], [1.303, 5.52, 16.155], [-4.47, 3.328, 16.018], [-2.024, 1.387, 16.122], [-2.176, 6.12, 18.333], [0.233, 4.133, 18.346], [0.646, 7.23, 18.305], [-5.116, 4.948, 18.324], [3.075, 5.323, 18.387], [-2.721, 3.059, 18.314], [-0.223, 1.089, 18.303]]}}], "notes_on_the_results": {"notes": ["the search could add or remove atoms at the chemical potentials given, as if from a reservoir, and the interface energy includes what that gained; had the two crystals been their only source, with pure elements left over, the same cells would give 2.44 J/m², or less if those elements reacted in turn"]}, "run_times": ["structure search with the learned potential PET-MAD, 3 runs (69 to 169 atoms): 345 to 917 s each on 16 vCPUs (AMD EPYC).", "r²SCAN relaxation in our DFT code, 2 runs (69 to 160 atoms): 98 to 377 s each on 16 vCPUs (AMD EPYC).", "r²SCAN single point in our DFT code (69 atoms): 122 s on 16 vCPUs (AMD EPYC).", "r²SCAN single point in our DFT code (160 atoms): 191 s on 16 vCPUs (AMD EPYC)."]}